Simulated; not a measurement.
{"material": "amorphous Ta₀.₇La₀.₃O₂.₂ on 4H-SiC", "family": "amorphous insulators on GaN and silicon carbide", "design": {"channel": "4H-SiC", "host": "Ta", "guest": "La", "share": 0.3, "nitrogen": 0}, "what": "one cell of amorphous Ta₀.₇La₀.₃O₂.₂", "formula": "La9Ta21O66", "method": "Quenched from the melt with the learned potential PET-MAD, which also gave the vibrations, and relaxed with its cell in r²SCAN (our DFT code). The gap with vibrations is from one snapshot, so its difference from the gap at rest is noisy. A gap is at Γ. It passes over one filled level for every 20 anions, and up to as many empty ones that are spread over fewer than ten atoms. The optical permittivity is from r²SCAN in VASP.", "check_against_measurements": {"summary": "Barriers for holes were compared with 18 photoemission values from three groups, mostly of simple oxides on GaN. A change of insulator within one group's values was 0.63 eV off, against 1.03 eV for predicting no change, but among the metal oxides alone it was hardly better than predicting no change. Barriers for electrons failed the same check (1.6 eV off, no better than no change), and oxynitrides, the interface's own dipole and the other properties are unchecked.", "properties": {"barrier for holes": {"bar": "missed, with an error in a change of 0.63 eV, where 0.5 was allowed and predicting no change gives 1.03", "least_change_taken_as_resolved": "0.65 eV"}}, "failed": {"barrier for electrons": "an error in a change of 1.63 eV, against a bar of 0.50 and 1.60 for predicting no change"}}, "caveats": ["The hybrid's gaps of these glasses can miss those of real films by about 2 eV either way. Silica's is 9.9 eV against a measured 8.9 (Afanas'ev and Stesmans, 2000), and MgO's barriers on GaN are 2.3 eV for holes and 0.1 for electrons, against a measured 1.2 and 2.8 (Supardan and colleagues, 2019)."], "caution": "Some of these results are doubtful; see the notes after them.", "quench_ps": 14.1, "partly_crystallised": false, "density_g_cm3": 6.96, "optical_permittivity_zz": 3.941, "gap_ev": {"r2scan": 4.179, "hse06": 5.279, "dielectric_dependent_pbe0": 6.083, "dielectric_dependent_pbe0_with_vibrations": 5.885}, "cations": {"La": {"anions_around": 7.444, "median_bond_angstrom": 2.512}, "Ta": {"anions_around": 5.857, "median_bond_angstrom": 1.987}}, "largest_force_left_ev_angstrom": 0.038, "structure_from_learned_potential": {"lattice_angstrom": [[11.511, 0.0, 0.0], [0.0, 11.511, 0.0], [0.0, 0.0, 11.511]], "sites_fractional": [["Ta", 0.4936, 0.6738, 0.0104], ["O", 0.9642, 0.1395, 0.624], ["Ta", 0.8891, 0.6815, 0.8379], ["O", 0.6326, 0.0957, 0.3935], ["O", 0.1158, 0.0238, 0.7498], ["O", 0.4375, 0.0029, 0.7411], ["Ta", 0.54, 0.8038, 0.2437], ["La", 0.7654, 0.5867, 0.1253], ["Ta", 0.9766, 0.9498, 0.6903], ["Ta", 0.1242, 0.3447, 0.4132], ["Ta", 0.2554, 0.6318, 0.4599], ["Ta", 0.4135, 0.8573, 0.6438], ["Ta", 0.6184, 0.266, 0.4651], ["O", 0.8491, 0.0251, 0.4013], ["O", 0.2503, 0.2733, 0.3658], ["O", 0.8851, 0.7362, 0.2355], ["O", 0.5935, 0.5415, 0.0229], ["O", 0.5334, 0.2961, 0.0192], ["La", 0.0642, 0.0762, 0.952], ["O", 0.3193, 0.8371, 0.7837], ["O", 0.7763, 0.7226, 0.7291], ["O", 0.4395, 0.9277, 0.238], ["O", 0.3804, 0.5828, 0.933], ["O", 0.2676, 0.7741, 0.5706], ["O", 0.897, 0.0468, 0.8354], ["O", 0.3819, 0.8125, 0.9966], ["Ta", 0.1464, 0.1797, 0.6675], ["O", 0.2149, 0.9806, 0.3282], ["O", 0.7818, 0.3756, 0.1004], ["Ta", 0.5759, 0.5769, 0.4386], ["O", 0.6043, 0.4278, 0.506], ["O", 0.3051, 0.2033, 0.6927], ["O", 0.3706, 0.9484, 0.5091], ["O", 0.0223, 0.6028, 0.7932], ["O", 0.1988, 0.5582, 0.587], ["Ta", 0.4943, 0.1433, 0.0542], ["O", 0.516, 0.9885, 0.9878], ["O", 0.2231, 0.4276, 0.1188], ["O", 0.396, 0.1464, 0.9038], ["O", 0.1975, 0.4555, 0.8512], ["Ta", 0.9099, 0.8429, 0.1218], ["O", 0.1651, 0.5153, 0.3599], ["O", 0.6549, 0.5672, 0.3032], ["O", 0.4287, 0.694, 0.1764], ["La", 0.3429, 0.3816, 0.9567], ["O", 0.147, 0.6669, 0.1418], ["O", 0.5784, 0.8547, 0.6372], ["La", 0.2485, 0.8433, 0.164], ["O", 0.9822, 0.8262, 0.7916], ["O", 0.5403, 0.7529, 0.3995], ["Ta", 0.8791, 0.1652, 0.4748], ["O", 0.4462, 0.6841, 0.6654], ["O", 0.8135, 0.969, 0.1321], ["O", 0.5168, 0.1964, 0.581], ["O", 0.0024, 0.2549, 0.0424], ["O", 0.1843, 0.0718, 0.5385], ["O", 0.2443, 0.9901, 0.9842], ["Ta", 0.1145, 0.5183, 0.1835], ["O", 0.9819, 0.4896, 0.0883], ["O", 0.8165, 0.9719, 0.645], ["O", 0.7824, 0.282, 0.4049], ["O", 0.371, 0.1555, 0.1511], ["Ta", 0.9125, 0.3098, 0.1626], ["O", 0.5121, 0.2782, 0.351], ["Ta", 0.7304, 0.0553, 0.2612], ["Ta", 0.7905, 0.1415, 0.7469], ["O", 0.044, 0.891, 0.5496], ["O", 0.8726, 0.7502, 0.9918], ["La", 0.6647, 0.3884, 0.8927], ["O", 0.1205, 0.3229, 0.5759], ["O", 0.6192, 0.5248, 0.7528], ["La", 0.7193, 0.8594, 0.4977], ["O", 0.6363, 0.1487, 0.7985], ["La", 0.3925, 0.1117, 0.352], ["La", 0.2384, 0.6325, 0.7726], ["O", 0.8354, 0.2829, 0.8097], ["O", 0.4806, 0.3334, 0.7934], ["Ta", 0.1997, 0.9168, 0.4743], ["O", 0.7499, 0.1915, 0.5913], ["O", 0.0982, 0.2329, 0.8167], ["O", 0.6806, 0.897, 0.2948], ["O", 0.6221, 0.1174, 0.1599], ["O", 0.0169, 0.2154, 0.4059], ["O", 0.0117, 0.3899, 0.2791], ["Ta", 0.4647, 0.184, 0.7398], ["O", 0.6298, 0.7532, 0.1101], ["O", 0.4045, 0.574, 0.4316], ["O", 0.8544, 0.1712, 0.2203], ["Ta", 0.607, 0.676, 0.7208], ["Ta", 0.3779, 0.9518, 0.9032], ["La", 0.0083, 0.4089, 0.8807], ["O", 0.0545, 0.9107, 0.1048], ["O", 0.1967, 0.7623, 0.3707], ["O", 0.8256, 0.5429, 0.9008], ["O", 0.5693, 0.7356, 0.8713], ["O", 0.6693, 0.6549, 0.5485]]}, "structure_after_r2scan": {"lattice_angstrom": [[11.419, 0.191, 0.418], [0.191, 11.538, -0.046], [0.418, -0.046, 11.075]], "sites_fractional": [["Ta", 0.4898, 0.6718, 0.0187], ["O", 0.956, 0.1386, 0.6119], ["Ta", 0.8983, 0.6857, 0.8479], ["O", 0.7033, 0.1071, 0.3977], ["O", 0.1063, 0.0271, 0.7489], ["O", 0.4415, 0.0038, 0.7176], ["Ta", 0.5353, 0.7981, 0.2623], ["La", 0.7589, 0.5907, 0.132], ["Ta", 0.9664, 0.9583, 0.7034], ["Ta", 0.1009, 0.3536, 0.4129], ["Ta", 0.2442, 0.63, 0.4656], ["Ta", 0.4402, 0.8462, 0.6084], ["Ta", 0.6266, 0.27, 0.4423], ["O", 0.8867, 0.9975, 0.3779], ["O", 0.2394, 0.2938, 0.3579], ["O", 0.8905, 0.737, 0.288], ["O", 0.5937, 0.5388, 0.0421], ["O", 0.5325, 0.2781, 0.0216], ["La", 0.0419, 0.0798, 0.9766], ["O", 0.3552, 0.8185, 0.7628], ["O", 0.803, 0.7184, 0.7146], ["O", 0.4419, 0.9283, 0.2452], ["O", 0.3929, 0.5632, 0.9436], ["O", 0.2745, 0.77, 0.5658], ["O", 0.8824, 0.0645, 0.838], ["O", 0.3752, 0.8011, 0.9816], ["Ta", 0.1376, 0.1818, 0.6658], ["O", 0.2147, 0.9825, 0.3279], ["O", 0.7881, 0.3781, 0.115], ["Ta", 0.5559, 0.5933, 0.4595], ["O", 0.5978, 0.4331, 0.4721], ["O", 0.2975, 0.2059, 0.6816], ["O", 0.364, 0.9549, 0.5042], ["O", 0.0371, 0.6099, 0.8084], ["O", 0.2018, 0.5567, 0.6055], ["Ta", 0.4959, 0.1249, 0.0519], ["O", 0.5121, 0.9732, 0.9719], ["O", 0.2154, 0.4689, 0.1389], ["O", 0.3978, 0.1407, 0.8995], ["O", 0.2001, 0.4467, 0.8708], ["Ta", 0.954, 0.8111, 0.1513], ["O", 0.1342, 0.5284, 0.3794], ["O", 0.6171, 0.6258, 0.3033], ["O", 0.4152, 0.7019, 0.1855], ["La", 0.331, 0.3658, 0.9834], ["O", 0.1038, 0.7038, 0.149], ["O", 0.6025, 0.8426, 0.6294], ["La", 0.2556, 0.8565, 0.1621], ["O", 0.9678, 0.8422, 0.8181], ["O", 0.4919, 0.7686, 0.4357], ["Ta", 0.873, 0.1451, 0.4542], ["O", 0.4808, 0.6586, 0.6313], ["O", 0.8303, 0.9236, 0.1302], ["O", 0.5202, 0.2019, 0.5638], ["O", 0.0182, 0.2693, 0.0736], ["O", 0.1763, 0.0766, 0.5308], ["O", 0.2367, 0.987, 0.9605], ["Ta", 0.0871, 0.5458, 0.1994], ["O", 0.9768, 0.5179, 0.0898], ["O", 0.8144, 0.9842, 0.6349], ["O", 0.7979, 0.2911, 0.3657], ["O", 0.3632, 0.144, 0.151], ["Ta", 0.8962, 0.3006, 0.1982], ["O", 0.5286, 0.2489, 0.3256], ["Ta", 0.7436, 0.0252, 0.2407], ["Ta", 0.7897, 0.1613, 0.7359], ["O", 0.0397, 0.8842, 0.5581], ["O", 0.8957, 0.7305, 0.0196], ["La", 0.6492, 0.3968, 0.8902], ["O", 0.0921, 0.3258, 0.5797], ["O", 0.6475, 0.5169, 0.727], ["La", 0.7893, 0.8321, 0.4866], ["O", 0.6296, 0.1621, 0.7857], ["La", 0.3657, 0.1232, 0.3671], ["La", 0.2602, 0.6186, 0.7889], ["O", 0.8274, 0.2975, 0.8109], ["O", 0.463, 0.3378, 0.7911], ["Ta", 0.1985, 0.9096, 0.4768], ["O", 0.7557, 0.2216, 0.5768], ["O", 0.083, 0.2308, 0.8252], ["O", 0.6728, 0.8862, 0.3174], ["O", 0.6232, 0.0805, 0.1523], ["O", 0.0082, 0.2176, 0.3782], ["O", 0.9906, 0.4154, 0.2888], ["Ta", 0.4581, 0.1883, 0.7318], ["O", 0.6191, 0.7588, 0.1069], ["O", 0.3896, 0.5638, 0.4224], ["O", 0.8563, 0.1421, 0.1859], ["Ta", 0.6367, 0.6722, 0.7101], ["Ta", 0.3809, 0.9458, 0.881], ["La", 0.0014, 0.4102, 0.8975], ["O", 0.0609, 0.9308, 0.1301], ["O", 0.1865, 0.7655, 0.3714], ["O", 0.8188, 0.5522, 0.9046], ["O", 0.5789, 0.7188, 0.8672], ["O", 0.6936, 0.6508, 0.5258]]}, "notes_on_the_results": {"known_limit": "Against 12 measured cases on GaN and SiC, ten of this method's conduction edges were within about 0.8 eV, as often high as low. MgO's was about 3 eV too low, and that of an oxide of Al and Ti 1.5 eV too high. So a change in the barrier for electrons between insulators was no better than predicting none. "}, "run_times": ["r²SCAN and HSE06 on the channel's crystal in our DFT code (8 atoms): 8 s on 16 vCPUs (Intel Xeon).", "melt, quench and vibrations of the glass with PET-MAD, 6 runs (96 atoms): 793 to 2,011 s each on 4 vCPUs (AMD EPYC, Intel Xeon).", "r²SCAN relaxation of the glass in our DFT code, 6 runs (96 atoms): 142 to 574 s each on 16 vCPUs (AMD EPYC, Intel Xeon).", "levels of the glass in our DFT code, once with HSE06 and twice with dielectric-dependent PBE0, 6 runs (96 atoms): 222 to 411 s each on 16 vCPUs (AMD EPYC, Intel Xeon).", "melt and quench of the insulator on the channel with PET-MAD, 10 runs (276 atoms): 872 to 1,686 s each on 16 vCPUs (AMD EPYC, Intel Xeon).", "r²SCAN relaxation of the stack in our DFT code, 10 runs (372 atoms): 216 to 773 s each on 16 vCPUs (AMD EPYC, Intel Xeon)."]}